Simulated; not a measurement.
{"material": "amorphous Si₅Te₄₉Se₄₆", "nominal_atomic_percent": {"Se": 46.0, "Si": 5.0, "Te": 49.0}, "how_its_cells_were_made": "A learned potential (a NEP) cooled 6 melts of about 100 atoms (starting temperature 1200 K) at 0.7 K/ps, under 0.3 GPa, and another, PET-MAD, annealed them. VASP, in r²SCAN+rVV10 without spin, then relaxed each glass's atoms and volume at 0 K. The melts were cooled under a load, which was chosen to bring six trial glasses near their measured densities. So fast a quench leaves more disorder than a real glass has, and the composition may really crystallise or unmix.", "cell": "Number 4 of 6. One cell's values scatter about the glass's.", "atoms_in_the_cell": {"Se": 46, "Si": 5, "Te": 49}, "structure": {"method": "A learned potential's quench, last relaxed in r²SCAN+rVV10 by our DFT code.", "cubic_cell_side_angstrom": 14.993, "positions_angstrom": {"Se": [[11.76, 9.65, 0.44], [2.91, 4.4, 4.64], [3.06, 1.19, 6.65], [12.75, 4.03, 0.18], [9.67, 12.96, 5.21], [4.95, 2.82, 14.76], [2.72, 5.47, 12.14], [7.34, 10.73, 3.24], [14.72, 4.41, 6.93], [8.36, 8.41, 12.75], [7.1, 6.65, 3.64], [10.27, 14.39, 10.2], [13.14, 1.74, 5.7], [3.57, 13.09, 2.1], [0.51, 12.36, 0.66], [7.13, 14.49, 3.35], [0.18, 10.86, 10.83], [7.69, 7.62, 1.62], [2.89, 9.31, 3.83], [3.07, 3.88, 9.21], [4.28, 8.6, 13.4], [14.65, 3.18, 3.31], [7.06, 10.9, 10.25], [8.7, 4.52, 13.92], [14.84, 7.1, 9.81], [13.43, 4.3, 8.86], [2.46, 14.79, 13.38], [5.77, 8.94, 6.25], [4.68, 10.37, 10.4], [12.6, 1.74, 11.78], [3.72, 14.2, 9.7], [9.7, 1.72, 4.83], [11.43, 8.76, 6.64], [6.15, 2.56, 4.76], [5.88, 5.45, 6.94], [6.09, 14.07, 14.75], [0.12, 10.35, 1.73], [3.41, 6.56, 14.16], [1.74, 4.06, 0.74], [3.17, 1.38, 2.88], [9.9, 12.86, 1.43], [14.64, 0.98, 0.16], [7.32, 14.98, 7.21], [6.12, 5.01, 10.96], [1.14, 6.31, 7.1], [7.99, 10.75, 12.39]], "Si": [[8.53, 12.68, 3.26], [14.67, 3.08, 1.04], [8.43, 14.91, 5.22], [1.91, 3.29, 2.93], [3.87, 2.31, 4.86]], "Te": [[13.09, 13.55, 3.26], [13.47, 10.92, 3.8], [14.38, 7.36, 3.57], [2.08, 7.22, 2.7], [5.06, 2.62, 10.86], [11.16, 3.88, 11.89], [1.62, 8.79, 10.52], [11.12, 14.97, 12.93], [9.49, 5.83, 4.59], [6.83, 5.92, 14.67], [9.09, 9.48, 7.27], [7.59, 14.16, 11.16], [0.36, 4.61, 12.53], [12.97, 14.95, 9.27], [2.42, 10.29, 14.15], [4.22, 11.97, 8.46], [13.8, 6.88, 12.16], [12.1, 0.93, 0.54], [9.87, 11.95, 8.97], [4.57, 5.87, 9.0], [9.44, 10.63, 0.26], [14.92, 8.34, 6.14], [13.3, 12.67, 7.46], [10.09, 7.63, 11.02], [7.69, 1.81, 11.9], [11.11, 1.11, 7.03], [4.78, 13.93, 12.38], [14.7, 14.76, 5.18], [12.4, 10.98, 9.58], [1.65, 1.38, 11.6], [9.7, 3.65, 9.59], [5.69, 4.33, 1.72], [3.2, 8.93, 6.35], [7.06, 1.39, 14.8], [4.19, 14.0, 5.82], [13.59, 6.53, 0.52], [10.89, 7.05, 1.13], [8.35, 7.29, 8.9], [1.02, 14.41, 9.6], [11.02, 8.24, 4.02], [13.63, 10.14, 12.92], [6.38, 11.31, 5.63], [13.53, 12.69, 13.93], [6.67, 2.62, 7.25], [0.98, 11.94, 7.65], [2.31, 12.55, 4.39], [11.21, 5.58, 8.3], [4.42, 10.99, 1.02], [10.54, 4.45, 2.5]]}}, "density": {"method": "The volume that VASP's r²SCAN+rVV10 gave after the learned potential's quench.", "known_error": "It was about 4% under the measured density in 32 chalcogenide glasses and films.", "g_per_cm3": 4.94}, "thermal_conductivity": {"method": "Calculated by the harmonic theory of Allen and Feldman, in r²SCAN+rVV10 without spin, by our plane-wave PAW DFT code. That relaxed the cell's atoms again at its volume, to 0.003 eV/Å, and found its force constants by perturbation theory, at 300 eV and Γ. They were interpolated to 4×4×4 wavevectors, with the long-ranged forces of the Born charges. A mode's diffusivity sums its couplings to the others by the heat flux, and we gave that sum's delta function a Gaussian's standard deviation of 0.3 meV, which is four spacings of the lower half of the modes. The modes have Bose–Einstein statistics, and the structure is frozen at every temperature. Anharmonicity, the long free paths of sound waves, any electrons' heat and a film's interfaces are left out.", "known_error": "It usually reads low, and it failed its check on changes. For about 35 chalcogenide glasses and films at room temperature, it gave a median of about 0.75 of the measured value, and 0.6 to 1.15 for eight in ten. Most bulk selenides read about 0.7, as did Ge₂Sb₂Te₅, the best-measured film, while one laboratory's films and two Te-rich glasses mostly read high. It followed the changes among bulk Ge–Ga–Se glasses, but among like tellurides it did worse than assuming none. Other temperatures are unchecked, and many such glasses soften or crystallise below 600 K.", "cautions": ["Some of these results are doubtful; see the notes after them."], "at_300_k_w_per_m_k": 0.135, "along_x_y_and_z_at_300_k_w_per_m_k": [0.147, 0.13, 0.129], "by_temperature_w_per_m_k": {"100 K": 0.128, "150 K": 0.132, "200 K": 0.134, "250 K": 0.135, "300 K": 0.135, "400 K": 0.136, "500 K": 0.136, "600 K": 0.136}, "notes_on_the_results": {"cautions": ["In this cell, some interpolated modes away from Γ are imaginary, and are left out."]}}, "dielectric_response": {"method": "Perturbation theory in r²SCAN+rVV10 by our DFT code, on one shifted k-point, with the ions' part from the harmonic modes at Γ. One soft mode can dominate that part in a cell.", "known_error": "These weren't checked against measurements, and defect levels in a quenched cell's gap can inflate them. In 99 chalcogenide cells the electronic constant was a median 6% above that of a method in VASP, and the static one 9%. In this cell, the program warned that the k-points may be too few for this response.", "electronic_dielectric_constant": 14.3, "static_dielectric_constant": 68.1, "mean_born_charges_e": {"Se": -0.79, "Si": 2.6, "Te": 0.48}}, "run_times": ["r²SCAN+rVV10 relaxation, perturbation theory with a field and Allen–Feldman sums in our DFT code (100 atoms): 3,687 s on 16 vCPUs (AMD EPYC)."]}